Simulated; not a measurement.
{"formula": "ScHf4Fe5", "space_group": "P4/mmm", "property": "electric field gradients and quadrupole couplings", "method": {"name": "r²SCAN", "program": "dft", "known_error": "In our tests on 74 crystals, 83 quadrupole couplings of various elements lay typically 10% from the measured ones, and within 25% four times in five, though small ones can be far off."}, "notes": ["The gradients are for atoms at rest. Vzz is the tensor's principal value of largest size. A coupling is the size of eQVzz/h, for the isotope's tabulated quadrupole moment Q (Stone, IAEA, INDC(NDS)-0833, 2021). A site's number counts its element's sites in the structure's order.", "Spin–orbit coupling is left out, which can move the gradients at and beside Hf. In our tests it moved some heavy elements' by next to nothing, and Bi's in Bi₂Se₃ by over half.", "The remaining notes are on the crystal's structure and ground state.", "r²SCAN puts the magnetic metals Cr, Fe and Co too low in energy beside many of their compounds, so one that has been made can seem unstable, most of all where that element is among its competing phases."], "caution": "Some of these results are doubtful; see the notes after them.", "structure": {"cell": {"a": 3.118, "c": 15.596}, "sites": [["Sc", "1a", 0, 0, 0], ["Hf", "2g", 0, 0, 0.1977], ["Hf", "2g", 0, 0, 0.3994], ["Fe", "1d", 0.5, 0.5, 0.5], ["Fe", "2h", 0.5, 0.5, 0.1046], ["Fe", "2h", 0.5, 0.5, 0.3018]], "relaxed_in": "r²SCAN", "starting_structure": "a calculated one from the Alexandria database"}, "values": {"sites": {"Sc": {"Vzz_1e21_V_per_m2": -0.73, "asymmetry": 0.0, "Vzz_axis": "along c", "isotope": "45Sc", "quadrupole_coupling_size_MHz": 3.86, "highest_NQR_line_MHz": 0.828}, "Hf1": {"Vzz_1e21_V_per_m2": 1.73, "asymmetry": 0.0, "isotope": "177Hf", "quadrupole_coupling_size_MHz": 141, "highest_NQR_line_MHz": 30.3}, "Hf2": {"Vzz_1e21_V_per_m2": null}, "Fe1": {"Vzz_1e21_V_per_m2": -0.37, "asymmetry": 0.0}, "Fe2": {"Vzz_1e21_V_per_m2": 0.49, "asymmetry": 0.0}, "Fe3": {"Vzz_1e21_V_per_m2": -0.52, "asymmetry": 0.0}}}, "ground_state": {"method": "r²SCAN", "program": "dft", "energy_above_hull_meV_per_atom": 112, "magnetic_order": "none"}, "notes_on_the_results": {"notes": ["In 10²¹ V/m², Vzz comes out as +1.06 (asymmetry 0.00) at Hf2. That isn't given as a value, since it changes much with the k-points.", "At Sc, a coarser mesh of k-points changes the gradient by 8%.", "At Hf1, Fe1, Fe2 and Fe3, a coarser mesh of k-points may change the gradient by up to a quarter, or by 0.04 × 10²¹ V/m² where it is small."]}, "run_times": {"this_property": ["r²SCAN single point with electric field gradients (10 atoms, 2,646 k-points): 29 s on 16 vCPUs (AMD EPYC).", "r²SCAN single point with electric field gradients (10 atoms, 1,200 k-points): 48 s on 4 vCPUs (AMD EPYC).", "Together these used 11 vCPU-minutes."]}}